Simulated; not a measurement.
{"formula": "Na3In(PO4)2", "space_group": "C2/m", "property": "orbital make-up of the electronic states", "method": {"name": "r²SCAN, with Löwdin's projections of the states", "program": "our DFT code", "known_error": "In our tests on 61 crystals, our DFT code and VASP agreed within 0.05 eV on a centre and 1 point on a share nine times in ten, but another choice of orbitals often changes a share by 10 to 60% of itself, and typically moves a centre by 0.1 eV, or by 0.3 for an early metal's d and 0.7 for a metal's p."}, "notes": ["Our DFT code projects the states on free atoms' orbitals, made orthogonal by Löwdin's method, and our own script averages over energy, so counts and shares are approximate.", "A shell's centre is the mean energy of the middle 80% of its filled states, over all its element's atoms, and its marks are the means around their 10% and 90% points. Its count includes its share of the bonds, so a formally empty shell has one too.", "What a shell has below the lowest energy that is counted, as in the 2s bands of N, O and F, is left out, so its count can be short.", "Energies are from the valence-band top, and states are counted down to −12 eV, or −17 for In 5s. A shell may have gaps between its marks, so its centre is a mean and needn't be a level. Weight in a distant band can pull a mark far out, and the centre too.", "The shares of the highest filled and the lowest empty state are means over any states that are degenerate with them. Those within 0.3 eV can differ, since a flatter band nearby can outweigh that state.", "These states are calculated without spin–orbit coupling, which would split In 5p.", "The remaining notes are on the crystal's structure and ground state.", "The gap in r²SCAN is typically 20 to 30% too narrow, by our tests."], "caution": "Some of these results are doubtful; see the notes after them.", "values": {"filled_shells": {"In 5s": {"electrons_per_atom": 0.5, "centre_eV": -6.35, "lower_mark_eV": -8.4, "upper_mark_eV": -2.8}, "In 5p": {"electrons_per_atom": 0.8, "centre_eV": -4.86, "lower_mark_eV": -7.6, "upper_mark_eV": -2.2}, "P 3p": {"electrons_per_atom": 1.1, "centre_eV": -4.92, "lower_mark_eV": -6.1, "upper_mark_eV": -2.8}, "O 2p": {"electrons_per_atom": 5.1, "centre_eV": -2.66, "lower_mark_eV": -6.0, "upper_mark_eV": -0.6}}, "shares_within_0.3_eV_of_the_valence_band_top_percent": {"O 2p": 98, "the rest": 2}, "shares_within_0.3_eV_of_the_conduction_band_bottom_percent": {"In 5s": 31, "O 2p": 10, "P 3p": 2, "the rest": 57}, "shares_of_the_highest_filled_state_percent": {"O 2p": 99, "the rest": 1}, "shares_of_the_lowest_empty_state_percent": {"In 5s": 29, "O 2p": 8, "P 3p": 1, "the rest": 62}}, "structure": {"cell": {"a": 8.636, "b": 5.465, "c": 7.023, "beta": 90.14}, "sites": [["Na", "2a", 0, 0, 0], ["Na", "4i", 0.3104, 0, 0.7852], ["In", "2c", 0, 0, 0.5], ["P", "4i", 0.3469, 0, 0.2774], ["O", "4i", 0.2454, 0, 0.4571], ["O", "4i", 0.2494, 0, 0.0989], ["O", "8j", 0.0452, 0.2701, 0.7214]], "relaxed_in": "r²SCAN", "starting_structure": "a measured one from the Crystallography Open Database"}, "ground_state": {"method": "r²SCAN", "program": "our DFT code", "energy_above_hull_meV_per_atom": 0, "magnetic_order": "none"}, "notes_on_the_results": {"notes": ["The rest of the states lies in shells that aren't named, such as most elements' outer s, or in no orbital, as between the atoms. At the conduction-band bottom it is so large that the named shells are a poor description. Most metals' empty p shells aren't projected on, so their neighbours' counts and shares take in part of that weight.", "The remaining notes are on the crystal's structure and ground state.", "The crystal's relaxation began in space group P2_1/m with 28 atoms in the primitive cell, and ended within 0.03 Å of the higher symmetry of space group C2/m."]}, "run_times": {"this_property": ["Our DFT code, r²SCAN single point with density of states (14 atoms, 144 k-points, 1,152-point k-mesh for the density of states): 21 s on 16 vCPUs (AMD EPYC)."]}}